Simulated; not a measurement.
{"formula": "InRuO4", "space_group": "P2_1/c", "property": "effective masses", "method": {"name": "r²SCAN without spin–orbit coupling or phonons, as the bare bands' conductivity masses, averaged over each edge's carriers at 300 K", "program": "The DFT code and BoltzTraP2 26.3.1", "known_error": "We have no test on magnets or on bands as narrow as its holes', whose masses depend strongly on the functional, and whose real carriers often hop as small polarons."}, "notes": ["A carrier's mass is the harmonic mean over directions.", "The distance to the next band is the least at one k-point, among the states within 0.1 eV of the edge.", "Spin–orbit coupling on its heavy atoms can change the masses markedly.", "The moments are held in their order, which a real crystal may have lost at 300 K. Another order, even of nearly the same energy, can halve or double a heavy mass.", "Values are capped at 50 mₑ. A heavier mass is only rough, and the interpolation's noise can make it far too light.", "The remaining notes are on the crystal's structure and ground state.", "r²SCAN can choose the wrong magnetic order, or give one to a crystal that really has none."], "caution": "Some of these results are doubtful; see the notes after them.", "structure": {"cell": {"a": 5.678, "b": 4.74, "c": 5.579, "beta": 110.56}, "sites": [["In", "2a", 0, 0, 0], ["Ru", "2d", 0.5, 0, 0.5], ["O", "4e", 0.1721, 0.1656, 0.377], ["O", "4e", 0.3704, 0.7123, 0.679]], "relaxed_in": "r²SCAN", "starting_structure": "a calculated one from the Alexandria database"}, "values": {"electron_mass_mₑ": 2.1, "electron_masses_by_direction_mₑ": {"at 11° from the normal to the bc plane": 0.93, "along b": 4.5, "at 11° from c": 8.6}, "electron_density_of_states_mass_mₑ": 5.4, "effective_density_of_conduction_states_at_300_K_per_cm3": 3.2e+20, "distance_to_the_next_conduction_band_of_its_spin_eV": 0.0, "hole_mass_mₑ": 4.0, "hole_masses_by_direction_mₑ": {"along b": 2.6, "along c": 2.8, "normal to the bc plane": "over 50"}, "hole_density_of_states_mass_mₑ": 10, "effective_density_of_valence_states_at_300_K_per_cm3": 8.2e+20, "distance_to_the_next_valence_band_of_its_spin_eV": 0.0}, "ground_state": {"method": "r²SCAN", "program": "dft", "energy_above_hull_meV_per_atom": 5, "magnetic_order": "antiferromagnetic"}, "notes_on_the_results": {"notes": ["Holes: 2.56 mₑ along b, 2.84 along c and 72 normal to the bc plane, with a harmonic mean of 3.96. Their density-of-states mass, with all bands and valleys, is 10.2 mₑ. At the edge's own wavevector, the next band of its spin lies 0.06 eV lower. Among the states within 0.1 eV of the edge, that vertical distance falls to zero.", "The gap of these bands, 0.63 eV, is well under HSE06's, 1.77, so their edges may be other states than the real ones, or have other shapes.", "The magnetic cell is twice as large as the crystal's primitive cell. That folds the bands, so the next band can be the same one, brought from another wavevector.", "The remaining notes are on the crystal's structure and ground state.", "Without a U, the gap in r²SCAN of a compound with moments on an open d shell can be several times too narrow.", "The ground state leaves out spin–orbit coupling, which is strong on Ru, and can change or remove the moments, and with them the order and any gap."]}, "run_times": {"this_property": ["r²SCAN single point with band energies, 7 runs (24 atoms, 144 k-points, spin-polarised): from 11 s (bands at 1 k-point) to 46 s (bands at 268 k-points) on 16 vCPUs (AMD EPYC), summing to 3.6 min.", "BoltzTraP2, band interpolation and Boltzmann transport (24 atoms, 16 bands, 577 irreducible k-points): 32 s on 4 vCPUs (AMD EPYC).", "Together these used 60 vCPU-minutes."]}}